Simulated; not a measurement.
{"formula": "VOCl", "space_group": "Pmmn", "property": "formation and cohesive energy", "units": {"formation energy": "eV per atom", "cohesive energy": "eV per atom"}, "notes": ["The measured volume is a single paper's, mostly at room temperature, and other papers' can differ from it by 1 or 2%.", "These energies are for 0 K, without zero-point motion, and without spin–orbit coupling unless their method names it.", "The starting structure is a measured one from the Crystallography Open Database, with 6 atoms in the primitive cell.", "The ground states with a U are in r²SCAN+U+rVV10 (U = 1 eV on V) and PBE+U (U = 2.4 eV on V).", "Each ground state has the lowest of a few collinear magnetic orders, which needn't be the real crystal's.", "A method without structure_from relaxed the crystal itself. Its time sums all of its runs on this crystal, with any search of magnetic orders. A method with structure_from starts from that ground state, whose runs its time leaves out, and so does one with relaxed_again_from, which then relaxes the crystal by its own method. Runs on elements and free atoms, which many crystals share, are mostly left out too. Machines differ, so like runs' times can differ severalfold. K-points are counted before symmetry."], "notes_on_several_methods": [{"methods": ["BLYP", "PBE", "PBEsol", "revPBE", "RPBE", "BEEF-vdW", "optB86b-vdW", "optB88-vdW", "PBE+D3", "rev-vdW-DF2", "revPBE+D3", "rVV10", "vdW-DF-cx", "vdW-DF3-opt2"], "note": "The ground state's runs didn't search the filling of the open d or f shell, so a state of lower energy, perhaps with a gap, may have been missed."}], "caution": "Some of these results are doubtful; see the notes after them.", "calculated": {"the local density approximation": [{"method": "LDA", "program": "our DFT code", "notes": ["Its PAW files were made for PBE, and in tests two programs' LDA formation energies typically differed by 0.01 eV per atom, and by 0.02 in oxides."], "values": {"formation energy": -2.074}, "volume_above_measured_percent": -14.5, "magnetic_order": "none", "vCPU_hours": 2.4, "longest_run": "Our DFT code, LDA relaxation (12 atoms, 216 k-points, spin-polarised, 8 steps): 77 s on 16 vCPUs (Intel Xeon)", "notes_on_the_results": {"notes": ["Its relaxed structure has space group P2_1/m."]}}], "GGAs": [{"method": "BLYP", "program": "our DFT code", "caution": "Some of these results are doubtful; see the notes after them.", "values": {"formation energy": -1.929}, "volume_above_measured_percent": 78.3, "magnetic_order": "ferromagnetic, undecided", "vCPU_hours": 4.1, "longest_run": "Our DFT code, BLYP relaxation (24 atoms, 60 k-points, spin-polarised, 19 steps): 2.2 min on 16 vCPUs (Intel Xeon)"}, {"method": "PBE", "program": "VASP 6.6.1", "values": {"formation energy": -1.813}, "volume_above_measured_percent": 13.2, "magnetic_order": "antiferromagnetic, undecided"}, {"method": "PBE", "program": "our DFT code", "values": {"formation energy": -1.812}, "volume_above_measured_percent": 13.2, "magnetic_order": "antiferromagnetic, undecided", "vCPU_hours": 1.6, "longest_run": "Our DFT code, PBE relaxation (12 atoms, 432 k-points, spin-polarised, 7 steps): 48 s on 16 vCPUs (Intel Xeon)"}, {"method": "PBEsol", "program": "our DFT code", "values": {"formation energy": -1.867}, "volume_above_measured_percent": -2.2, "magnetic_order": "antiferromagnetic", "vCPU_hours": 1.4, "longest_run": "Our DFT code, PBEsol relaxation (12 atoms, 192 k-points, spin-polarised, 14 steps): 46 s on 16 vCPUs (Intel Xeon)"}, {"method": "PBEsol", "program": "VASP 6.6.1", "values": {"formation energy": -1.871}, "volume_above_measured_percent": -2.0, "magnetic_order": "antiferromagnetic"}, {"method": "revPBE", "program": "our DFT code", "caution": "Some of these results are doubtful; see the notes after them.", "values": {"formation energy": -1.713}, "volume_above_measured_percent": 32.8, "magnetic_order": "ferromagnetic, undecided", "vCPU_hours": 1.2, "longest_run": "Our DFT code, revPBE relaxation (24 atoms, 168 k-points, spin-polarised, 8 steps): 95 s on 16 vCPUs (Intel Xeon)"}, {"method": "RPBE", "program": "our DFT code", "caution": "Some of these results are doubtful; see the notes after them.", "values": {"formation energy": -1.718}, "volume_above_measured_percent": 23.5, "magnetic_order": "ferromagnetic, undecided", "vCPU_hours": 1.1, "longest_run": "Our DFT code, RPBE relaxation (24 atoms, 192 k-points, spin-polarised, 8 steps): 47 s on 16 vCPUs (AMD EPYC)"}], "GGAs with dispersion forces": [{"method": "BEEF-vdW", "program": "VASP 6.6.1", "values": {"formation energy": -1.888}, "volume_above_measured_percent": 6.7, "magnetic_order": "ferromagnetic, undecided"}, {"method": "optB86b-vdW", "program": "VASP 6.6.1", "values": {"formation energy": -1.977}, "volume_above_measured_percent": -2.2, "magnetic_order": "antiferromagnetic, undecided"}, {"method": "optB88-vdW", "program": "VASP 6.6.1", "values": {"formation energy": -2.059}, "volume_above_measured_percent": -1.2, "magnetic_order": "antiferromagnetic, undecided"}, {"method": "PBE+D3", "program": "our DFT code", "values": {"formation energy": -1.82}, "volume_above_measured_percent": -6.4, "magnetic_order": "antiferromagnetic", "vCPU_hours": 1.8, "longest_run": "Our DFT code, PBE+D3 relaxation (6 atoms, 900 k-points, spin-polarised, 8 steps): 39 s on 16 vCPUs (Intel Xeon)"}, {"method": "rev-vdW-DF2", "program": "VASP 6.6.1", "values": {"formation energy": -1.954}, "volume_above_measured_percent": -1.9, "magnetic_order": "antiferromagnetic"}, {"method": "revPBE+D3", "program": "our DFT code", "values": {"formation energy": -1.708}, "volume_above_measured_percent": -4.2, "magnetic_order": "antiferromagnetic", "vCPU_hours": 1.4, "longest_run": "Our DFT code, revPBE+D3 single point with band energies (24 atoms, 224 k-points, bands at 192 k-points, spin-polarised): 87 s on 16 vCPUs (Intel Xeon)"}, {"method": "rVV10", "program": "VASP 6.6.1", "values": {"formation energy": -1.99}, "volume_above_measured_percent": -0.5, "magnetic_order": "antiferromagnetic, undecided"}, {"method": "vdW-DF-cx", "program": "VASP 6.6.1", "values": {"formation energy": -1.936}, "volume_above_measured_percent": -5.6, "magnetic_order": "antiferromagnetic"}, {"method": "vdW-DF2", "program": "VASP 6.6.1", "values": {"formation energy": -2.13}, "volume_above_measured_percent": 6.5, "magnetic_order": "antiferromagnetic"}, {"method": "vdW-DF3-opt2", "program": "VASP 6.6.1", "values": {"formation energy": -1.995}, "volume_above_measured_percent": -7.0, "magnetic_order": "antiferromagnetic"}], "meta-GGAs": [{"method": "LAK", "program": "VASP 6.6.1", "values": {"formation energy": -2.34}, "volume_above_measured_percent": 2.7, "magnetic_order": "antiferromagnetic", "notes_on_the_results": {"notes": ["Its formation energy is from bcc V (space group Im-3m, antiferromagnetic in LAK, unlike the real metal), O₂ molecules and Cl₂ molecules."]}}, {"method": "MS2", "program": "VASP 6.6.1", "values": {"formation energy": -2.167}, "volume_above_measured_percent": 6.9, "magnetic_order": "antiferromagnetic"}, {"method": "revTPSS", "program": "VASP 6.6.1", "notes": ["In our tests this functional took one or more elements, which it isn't run on, to energies that seem too low by over 0.1 eV per atom. A compound could do the same."], "caution": "Some of these results are doubtful; see the notes after them.", "values": {"formation energy": -1.874}, "volume_above_measured_percent": 20.1, "magnetic_order": "antiferromagnetic"}, {"method": "r²SCAN", "program": "our DFT code", "values": {"formation energy": -2.219, "cohesive energy": 5.16}, "volume_above_measured_percent": 3.3, "magnetic_order": "antiferromagnetic", "vCPU_hours": 0.52, "longest_run": "Our DFT code, r²SCAN single point (6 atoms, 80 k-points, spin-polarised): 23 s on 4 vCPUs (Intel Xeon)"}, {"method": "r²SCAN", "program": "VASP 6.6.1", "values": {"formation energy": -2.231, "cohesive energy": 5.14}, "volume_above_measured_percent": 3.0, "magnetic_order": "antiferromagnetic"}, {"method": "r²SCAN", "program": "ABINIT 10.8.3", "notes": ["With this program's PAW files, the formation energies of some oxides, nitrides and fluorides lay 0.04 to 0.07 eV per atom from another program's in tests."], "values": {"formation energy": -2.202}, "volume_above_measured_percent": 4.7, "magnetic_order": "antiferromagnetic"}, {"method": "r²SCAN+D3", "program": "our DFT code", "values": {"formation energy": -2.22}, "volume_above_measured_percent": -1.3, "magnetic_order": "antiferromagnetic", "vCPU_hours": 0.49, "longest_run": "Our DFT code, r²SCAN+D3 single point (6 atoms, 480 k-points, spin-polarised): 33 s on 4 vCPUs (Intel Xeon)"}, {"method": "r²SCAN+D4", "program": "our DFT code", "values": {"formation energy": -2.26}, "volume_above_measured_percent": 0.1, "magnetic_order": "antiferromagnetic", "vCPU_hours": 0.53, "longest_run": "Our DFT code, r²SCAN+D4 single point (6 atoms, 480 k-points, spin-polarised): 34 s on 4 vCPUs (Intel Xeon)"}, {"method": "r²SCAN+rVV10", "program": "our DFT code", "values": {"formation energy": -2.264, "cohesive energy": 5.3}, "volume_above_measured_percent": -1.2, "magnetic_order": "antiferromagnetic", "vCPU_hours": 0.64, "longest_run": "Our DFT code, r²SCAN+rVV10 single point (6 atoms, 480 k-points, spin-polarised): 37 s on 4 vCPUs (Intel Xeon)"}, {"method": "SCAN", "program": "VASP 6.6.1", "values": {"formation energy": -2.269}, "volume_above_measured_percent": 1.5, "magnetic_order": "antiferromagnetic", "notes_on_the_results": {"notes": ["Its formation energy is from bcc V (space group Im-3m, ferromagnetic in SCAN, unlike the real metal), O₂ molecules and Cl₂ molecules."]}}], "functionals with a Hubbard U": [{"method": "PBE+U", "program": "our DFT code", "is_fitted_to_such_measurements": true, "notes": ["The reference energies of O₂, F₂, Cl₂ and each metal with a U, and most values of U, were fitted to measured formation enthalpies, which may have included this crystal's."], "values": {"formation energy": -2.083}, "volume_above_measured_percent": 16.5, "magnetic_order": "antiferromagnetic", "vCPU_hours": 0.88, "longest_run": "Our DFT code, PBE+U relaxation (6 atoms, 80 k-points, spin-polarised, 8 steps): 33 s on 4 vCPUs (Intel Xeon)"}, {"method": "r²SCAN+U+rVV10", "program": "our DFT code", "is_fitted_to_such_measurements": true, "notes": ["The reference energies of O₂, F₂, Cl₂ and each metal with a U, and most values of U, were fitted to measured formation enthalpies, which may have included this crystal's."], "values": {"formation energy": -2.098}, "volume_above_measured_percent": -0.3, "magnetic_order": "antiferromagnetic", "vCPU_hours": 0.66, "longest_run": "Our DFT code, r²SCAN+U+rVV10 single point (6 atoms, 384 k-points, spin-polarised): 31 s on 4 vCPUs (Intel Xeon)"}], "hybrid functionals": [{"method": "HSE06", "program": "our DFT code", "values": {"formation energy": -2.344}, "volume_above_measured_percent": 12.7, "magnetic_order": "antiferromagnetic", "vCPU_hours": 3.4, "longest_run": "Our DFT code, HSE06 relaxation (12 atoms, 48 k-points, spin-polarised, 9 steps): 4.2 min on 16 vCPUs (Intel Xeon)", "notes_on_the_results": {"notes": ["Its formation energy is from bcc V (space group Im-3m, ferromagnetic in the lowest state that our search found in HSE06, unlike the real metal; the moments lower it by about 35 meV per atom), O₂ molecules and Cl₂ molecules."]}}, {"method": "HSE06+D3", "program": "our DFT code", "values": {"formation energy": -2.291}, "volume_above_measured_percent": -3.4, "magnetic_order": "antiferromagnetic", "vCPU_hours": 2.8, "longest_run": "Our DFT code, HSE06+D3 single point (12 atoms, 75 k-points, spin-polarised): 2.9 min on 16 vCPUs (Intel Xeon)", "notes_on_the_results": {"notes": ["Its formation energy is from bcc V (space group Im-3m, ferromagnetic in the lowest state that our search found in HSE06+D3, unlike the real metal; the moments lower it by about 35 meV per atom), O₂ molecules and Cl₂ molecules."]}}, {"method": "HSEsol", "program": "our DFT code", "values": {"formation energy": -2.35}, "volume_above_measured_percent": 3.8, "magnetic_order": "antiferromagnetic", "vCPU_hours": 8.4, "longest_run": "Our DFT code, HSEsol relaxation (12 atoms, 48 k-points, spin-polarised, 8 steps): 17 min on 16 vCPUs (Intel Xeon)", "notes_on_the_results": {"notes": ["Its formation energy is from bcc V (space group Im-3m, ferromagnetic in the lowest state that our search found in HSEsol, unlike the real metal), O₂ molecules and Cl₂ molecules."]}}, {"method": "r²SCAN0", "program": "our DFT code", "values": {"formation energy": -2.655}, "volume_above_measured_percent": 3.4, "magnetic_order": "antiferromagnetic", "vCPU_hours": 2.5, "longest_run": "Our DFT code, r²SCAN0 single point (12 atoms, 48 k-points, spin-polarised): 2.2 min on 16 vCPUs (AMD EPYC)", "notes_on_the_results": {"notes": ["Its formation energy is from bcc V (space group Im-3m, ferromagnetic in the lowest state that our search found in r²SCAN0, unlike the real metal), O₂ molecules and Cl₂ molecules."]}}]}, "without_a_value": [{"methods": ["AM05 in VASP"], "why": "It gave no result. The electrons did not reach self-consistency."}, {"methods": ["r²SCAN-L in VASP"], "why": "Our set-up doesn't run it."}, {"methods": ["OFR2 in VASP"], "why": "Our set-up doesn't run it."}], "notes_on_the_results": {"notes_on_several_methods": [{"methods": ["BLYP", "revPBE", "RPBE", "revTPSS"], "note": "Its relaxation moved far from the starting structure, so its bonding may differ from the real crystal's."}, {"methods": ["BLYP", "revPBE", "RPBE", "revTPSS"], "note": "Its layers, chains or molecules are all but unbound in this functional, so its volume probably depends on where the relaxation stopped."}]}}